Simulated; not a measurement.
{"formula": "Ni2SiO4", "space_group": "Fd-3m", "property": "the elastic constants, and the bulk, shear and Young's moduli", "method": {"name": "small strains, starting from the crystal as relaxed in optB86b-vdW", "program": "VASP 6.6.1", "run_in": "optB86b-vdW", "as_run": ["VASP strained the relaxed crystal, in optB86b-vdW."], "in_general": "The cell is strained slightly along each independent direction, its atoms are relaxed, and the elastic constants are read from the stresses, in the ground state's own method and magnetic order. The moduli are Hill's means for a dense polycrystal at 0 K. They say how a perfect crystal gives at first, and nothing of when it yields or breaks. Our DFT code, VASP or ABINIT gives the forces and stresses, and our own scripts fit the constants to them. Outside our DFT code they also relax the atoms, and they correct VASP's stress for its cutoff."}, "notes": ["VASP strained the relaxed crystal, in optB86b-vdW."], "values": {"bulk_modulus_in_GPa": 212, "shear_modulus_in_GPa": 90, "Young's_modulus_in_GPa": 237}, "structure": {"origin_choice": 2, "cell": {"a": 8.071}, "sites": [["Ni", "16c", 0, 0, 0], ["Si", "8b", 0.375, 0.375, 0.375], ["O", "32e", 0.2556, 0.2556, 0.2556]], "relaxed_in": "optB86b-vdW", "starting_structure": "a measured one from the Crystallography Open Database"}, "notes_on_the_results": {"notes": ["Elastic constants in GPa (atoms relaxed under strains of about 1%, averaged over magnetic domains): C₁₁ = 344, C₁₂ = 146, C₄₄ = 84.8.", "A polycrystal, by Hill's mean: bulk modulus 212 GPa, shear modulus 90.2 GPa, Young's modulus 237 GPa, Poisson's ratio 0.31."]}, "run_times": {"this_calculation": ["The learned potential PET-OMat, finite-difference Hessian to precondition DFT's relaxation, 5 runs (28 atoms): 12 to 15 s each on 4 vCPUs (AMD EPYC), summing to 65 s.", "VASP, optB86b-vdW relaxation in a fixed cell for the elastic constants, 5 runs (28 atoms, 72 k-points, spin-polarised): from 6.5 min (2 steps) to 17 min (3 steps) on 32 vCPUs, summing to 56 min.", "Together these used 30 vCPU-hours."]}}